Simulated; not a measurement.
{"material": "amorphous Al₀.₇Ta₀.₃O₁.₈ on Si", "family": "amorphous insulators on silicon, germanium and other cubic channels", "design": {"channel": "Si", "host": "Al", "guest": "Ta", "share": 0.3, "nitrogen": 0}, "what": "one periodic stack of amorphous Al₀.₇Ta₀.₃O₁.₈ and Si(001), with two interfaces", "formula": "Al31Ta13O95Si88", "method": "A stack is periodic, with two abrupt interfaces on Si(001), and has no native oxide, interlayer, hydrogen or fixed charge. The insulator has just enough extra anions to take the electrons of the faces' cut bonds. The insulator was melted and quenched between the faces by the learned potential PET-MAD, with every mass set to 25 u, under restraints that keep the channel whole, its back bonds free of anions, the anions apart and the film unpolarised. Then r²SCAN relaxed it for up to about eight steps at one k-point, with the channel's inner planes held, and lined up the two sides by the potentials at their atoms. The insulator's edges are medians over 6 cells of the glass alone, which PET-MAD quenched and r²SCAN relaxed. They are from PBE0 with 1/ε∞ of exact exchange, in one snapshot of PET-MAD's zero-point and 300 K vibrations. The channel's edges are HSE06's at r²SCAN's lattice, with the valence edge raised as spin–orbit coupling raises r²SCAN's. The code is our DFT code, but for the channel's lattice and spin–orbit shift and the glass's ε∞, which are VASP's.", "check_against_measurements": {"summary": "This method failed its check, against internal photoemission from one group on 12 channels and photoemission from seven groups on silicon. Between channels, a change in the insulator's conduction edge over the channel's valence edge was 0.68 eV off (root mean square), where 0.5 was allowed and predicting no change gives 0.70. A change of insulator was 0.69 eV off for electrons, against 0.64, and 0.87 for holes, against 0.92. Without silica, both were about twice as far off as predicting no change. Against internal photoemission, the conduction edges of insulators other than silica lay 0.5 eV too low on silicon, on average, and 0.5 eV too high on germanium. Barriers for holes were 0.7 eV too high on average, and Al₂O₃'s and HfO₂'s on silicon 0.9 to 2.3 eV too high. Nine of the alloy channels weren't compared, SiGe among them. The channel's gap, which the barrier for electrons subtracts, is unchecked, as are the density, the permittivity and the bonds.", "properties": {}}, "caveats": ["The potential feels no long-range field, and it sets where the ions near the interface end up, and so the interface's dipole. Melting eight pairs again in r²SCAN moved their mean barriers by up to 0.7 eV, and the standard errors leave that out.", "A stack has a gap if r²SCAN gives it over 0.3 eV at its one k-point. The others are averaged in, and the mean is unsound if they are the majority.", "By our own rule, a cell is partly crystallised if its cations' strongest Bragg peak is over half a perfect crystal's. Glassy ones have 0.15 to 0.4 of it, and some lie between.", "The hybrid's gaps of these glasses can miss those of real films by about 2 eV either way. Silica's is 9.9 eV against a measured 8.9 (Afanas'ev and Stesmans, 2000)."], "why_null": "On silicon, melts by this potential put the conduction edges of Al₂O₃, AlN and ZrO₂ 0.9 to 1.7 eV below those from internal photoemission, so such melts' barriers are left null where the cations are mostly Al or mostly Zr.", "against_photoemission": "This very pair wasn't compared. In the check's Al₂O₃ on Si, the insulator's conduction edge over the channel's valence edge is 1.37 eV below the median of 4 series of measurements (whose values span 0.6 eV), and the barrier for holes is 1.87 eV above the median of 6 series of measurements (whose values span 1.0 eV). This design may miss by another amount.", "this_stack": {"electron_barrier_ev": null, "hole_barrier_ev": null, "r2scan_gap_at_one_k_point_ev": 0.187}, "mean_of_all_stacks": {"electron_barrier_ev": null, "hole_barrier_ev": null, "percent_with_a_gap": 90.0}, "partly_crystallised": false, "strongest_bragg_peak_of_the_cations": 0.236, "mean_atom_of_the_channel_faces": {"bonds_to_insulator_anions": 2.0, "bonds_to_insulator_cations": 0.0, "bonds_along_the_face": 0.0, "share_with_under_four_bonds": 0.0}, "largest_force_left_ev_angstrom": 0.114, "quench_ps": 13.8, "structure_from_learned_potential": {"lattice_angstrom": [[10.88, 0.0, 0.0], [0.0, 10.88, 0.0], [0.0, 0.0, 32.419]], "sites_fractional": [["Si", 0.9721, 0.9762, 0.4294], ["Si", 0.2746, 0.2852, 0.423], ["Si", 0.035, 0.5254, 0.4141], ["Si", 0.2318, 0.7377, 0.4111], ["Si", 0.5342, 0.0209, 0.417], ["Si", 0.7307, 0.2366, 0.4224], ["Si", 0.4814, 0.4972, 0.4248], ["Si", 0.7768, 0.7545, 0.418], ["Si", 0.1364, 0.3763, 0.3756], ["Si", 0.3777, 0.1307, 0.3816], ["Si", 0.1182, 0.8883, 0.3789], ["Si", 0.3811, 0.6269, 0.376], ["Si", 0.6248, 0.3833, 0.3817], ["Si", 0.8796, 0.1285, 0.3833], ["Si", 0.6341, 0.8711, 0.3772], ["Si", 0.8828, 0.6226, 0.3742], ["Si", 0.002, 0.2497, 0.3378], ["Si", 0.2522, 0.0066, 0.3378], ["Si", 0.0028, 0.7562, 0.3349], ["Si", 0.2558, 0.5027, 0.334], ["Si", 0.5014, 0.2549, 0.3376], ["Si", 0.7572, 0.0037, 0.337], ["Si", 0.504, 0.7534, 0.3354], ["Si", 0.7498, 0.4987, 0.3363], ["Si", 0.125, 0.125, 0.2936], ["Si", 0.375, 0.375, 0.2936], ["Si", 0.125, 0.625, 0.2936], ["Si", 0.375, 0.875, 0.2936], ["Si", 0.625, 0.125, 0.2936], ["Si", 0.875, 0.375, 0.2936], ["Si", 0.625, 0.625, 0.2936], ["Si", 0.875, 0.875, 0.2936], ["Si", 0.0, 0.0, 0.2517], ["Si", 0.25, 0.25, 0.2517], ["Si", 0.0, 0.5, 0.2517], ["Si", 0.25, 0.75, 0.2517], ["Si", 0.5, 0.0, 0.2517], ["Si", 0.75, 0.25, 0.2517], ["Si", 0.5, 0.5, 0.2517], ["Si", 0.75, 0.75, 0.2517], ["Si", 0.125, 0.375, 0.2097], ["Si", 0.375, 0.125, 0.2097], ["Si", 0.125, 0.875, 0.2097], ["Si", 0.375, 0.625, 0.2097], ["Si", 0.625, 0.375, 0.2097], ["Si", 0.875, 0.125, 0.2097], ["Si", 0.625, 0.875, 0.2097], ["Si", 0.875, 0.625, 0.2097], ["Si", 0.0, 0.25, 0.1678], ["Si", 0.25, 0.0, 0.1678], ["Si", 0.0, 0.75, 0.1678], ["Si", 0.25, 0.5, 0.1678], ["Si", 0.5, 0.25, 0.1678], ["Si", 0.75, 0.0, 0.1678], ["Si", 0.5, 0.75, 0.1678], ["Si", 0.75, 0.5, 0.1678], ["Si", 0.125, 0.125, 0.1258], ["Si", 0.375, 0.375, 0.1258], ["Si", 0.125, 0.625, 0.1258], ["Si", 0.375, 0.875, 0.1258], ["Si", 0.625, 0.125, 0.1258], ["Si", 0.875, 0.375, 0.1258], ["Si", 0.625, 0.625, 0.1258], ["Si", 0.875, 0.875, 0.1258], ["Si", 0.9979, 0.0004, 0.0835], ["Si", 0.252, 0.2529, 0.0836], ["Si", 0.9986, 0.497, 0.0838], ["Si", 0.2534, 0.7488, 0.0831], ["Si", 0.5039, 0.9953, 0.0834], ["Si", 0.7479, 0.2526, 0.082], ["Si", 0.495, 0.4983, 0.0812], ["Si", 0.7539, 0.7481, 0.0836], ["Si", 0.1254, 0.3775, 0.0414], ["Si", 0.3757, 0.1216, 0.0435], ["Si", 0.1256, 0.8738, 0.043], ["Si", 0.3708, 0.6248, 0.0372], ["Si", 0.6129, 0.366, 0.0376], ["Si", 0.8771, 0.1286, 0.0407], ["Si", 0.6376, 0.8761, 0.0407], ["Si", 0.8725, 0.6168, 0.041], ["Si", 0.0236, 0.2333, 0.9995], ["Si", 0.229, 0.0228, 0.0024], ["Si", 0.0152, 0.7321, 0.0027], ["Si", 0.2153, 0.5209, 0.9953], ["Si", 0.5138, 0.2054, 0.9949], ["Si", 0.7456, 0.0194, 0.9957], ["Si", 0.5255, 0.7364, 0.0007], ["Si", 0.7174, 0.517, 0.9995], ["O", 0.7884, 0.8507, 0.5264], ["Ta", 0.2665, 0.6167, 0.8146], ["O", 0.8944, 0.8353, 0.8738], ["O", 0.8706, 0.8682, 0.4267], ["O", 0.2507, 0.2363, 0.7654], ["O", 0.1984, 0.6252, 0.7625], ["Al", 0.9524, 0.2466, 0.5587], ["Al", 0.5479, 0.5524, 0.5218], ["O", 0.4196, 0.0113, 0.6427], ["Al", 0.0562, 0.0093, 0.6949], ["O", 0.7757, 0.0479, 0.8537], ["O", 0.0618, 0.4007, 0.7517], ["O", 0.8447, 0.5154, 0.5176], ["O", 0.3173, 0.0471, 0.5078], ["O", 0.9807, 0.2898, 0.9555], ["O", 0.0253, 0.1257, 0.7336], ["O", 0.9842, 0.2264, 0.8087], ["O", 0.1183, 0.0222, 0.6417], ["O", 0.8504, 0.7437, 0.807], ["O", 0.1075, 0.8385, 0.9147], ["O", 0.4092, 0.5518, 0.5533], ["O", 0.6319, 0.8503, 0.8365], ["O", 0.67, 0.1573, 0.6206], ["Al", 0.2079, 0.6366, 0.6382], ["O", 0.1799, 0.5221, 0.5137], ["O", 0.0108, 0.8912, 0.5704], ["Al", 0.7634, 0.112, 0.6651], ["O", 0.5347, 0.3847, 0.6044], ["Ta", 0.3797, 0.3756, 0.7683], ["Al", 0.2686, 0.6244, 0.5431], ["O", 0.9832, 0.6853, 0.5206], ["O", 0.6317, 0.1262, 0.4329], ["O", 0.6084, 0.0526, 0.755], ["O", 0.7225, 0.2588, 0.8022], ["O", 0.1571, 0.6538, 0.5866], ["O", 0.8117, 0.99, 0.9518], ["O", 0.3147, 0.3219, 0.5457], ["Al", 0.3551, 0.1613, 0.543], ["O", 0.53, 0.3262, 0.7398], ["O", 0.6304, 0.113, 0.987], ["Ta", 0.9543, 0.921, 0.9206], ["Al", 0.3792, 0.4217, 0.5909], ["O", 0.4869, 0.8054, 0.9591], ["Al", 0.765, 0.3829, 0.5083], ["O", 0.5827, 0.2385, 0.8726], ["O", 0.1612, 0.2758, 0.6811], ["O", 0.6132, 0.3997, 0.5279], ["Al", 0.1934, 0.3589, 0.5104], ["O", 0.7774, 0.2914, 0.4661], ["Al", 0.2, 0.74, 0.8879], ["O", 0.6333, 0.4742, 0.8653], ["O", 0.654, 0.9958, 0.6753], ["Al", 0.4433, 0.1867, 0.8983], ["O", 0.4146, 0.9902, 0.8066], ["Al", 0.9832, 0.0166, 0.6058], ["O", 0.133, 0.6348, 0.4266], ["Al", 0.0839, 0.555, 0.7296], ["O", 0.2943, 0.8015, 0.4513], ["Ta", 0.057, 0.3806, 0.8168], ["O", 0.6603, 0.6594, 0.5399], ["Al", 0.8094, 0.6801, 0.5117], ["O", 0.7977, 0.2967, 0.5564], ["O", 0.1493, 0.0436, 0.8061], ["O", 0.7499, 0.462, 0.9526], ["Al", 0.9936, 0.2403, 0.905], ["O", 0.305, 0.1408, 0.8685], ["O", 0.7633, 0.2135, 0.7072], ["O", 0.9957, 0.468, 0.4573], ["O", 0.4366, 0.2556, 0.8099], ["O", 0.9869, 0.9924, 0.4796], ["Al", 0.9143, 0.9541, 0.5261], ["O", 0.245, 0.4529, 0.9525], ["Ta", 0.3678, 0.8893, 0.4949], ["Al", 0.6129, 0.923, 0.7217], ["O", 0.988, 0.8793, 0.7139], ["O", 0.385, 0.3564, 0.8855], ["O", 0.4482, 0.2161, 0.9509], ["Ta", 0.6563, 0.2143, 0.7524], ["O", 0.7537, 0.6869, 0.4611], ["O", 0.3848, 0.7416, 0.8172], ["Al", 0.5761, 0.0078, 0.6269], ["O", 0.1229, 0.1229, 0.9895], ["O", 0.3191, 0.523, 0.6302], ["Ta", 0.3008, 0.1189, 0.8131], ["O", 0.9664, 0.5178, 0.8222], ["Al", 0.5039, 0.3772, 0.8496], ["O", 0.3457, 0.8154, 0.8896], ["Al", 0.0882, 0.7635, 0.5524], ["O", 0.8927, 0.9559, 0.7874], ["Ta", 0.7743, 0.461, 0.8961], ["O", 0.0423, 0.2363, 0.6042], ["O", 0.2258, 0.4315, 0.8107], ["O", 0.2607, 0.1075, 0.5822], ["Ta", 0.3374, 0.9099, 0.6807], ["O", 0.9505, 0.641, 0.7352], ["O", 0.5144, 0.1623, 0.5541], ["Al", 0.797, 0.9022, 0.8331], ["O", 0.9017, 0.0472, 0.6515], ["Al", 0.6374, 0.8207, 0.5493], ["O", 0.0053, 0.0803, 0.9039], ["O", 0.6219, 0.6267, 0.9876], ["O", 0.4802, 0.9991, 0.8936], ["Al", 0.2568, 0.4163, 0.6691], ["O", 0.5131, 0.5573, 0.4693], ["O", 0.3822, 0.3866, 0.4334], ["O", 0.7254, 0.8143, 0.7317], ["Al", 0.4005, 0.9076, 0.9318], ["O", 0.2138, 0.2643, 0.4682], ["O", 0.2603, 0.7754, 0.6572], ["Ta", 0.4698, 0.8781, 0.8467], ["O", 0.1175, 0.712, 0.8393], ["O", 0.4369, 0.4963, 0.8072], ["O", 0.8432, 0.2995, 0.8818], ["Al", 0.2483, 0.429, 0.8999], ["Al", 0.9469, 0.6776, 0.8451], ["O", 0.1156, 0.6316, 0.9842], ["O", 0.2386, 0.7803, 0.529], ["O", 0.6302, 0.9045, 0.5933], ["Al", 0.0008, 0.0762, 0.7868], ["Al", 0.1182, 0.2585, 0.7322], ["O", 0.254, 0.5818, 0.8783], ["O", 0.2924, 0.979, 0.9605], ["O", 0.4893, 0.9505, 0.4584], ["O", 0.9186, 0.0875, 0.5592], ["O", 0.9418, 0.8079, 0.9681], ["O", 0.0374, 0.3485, 0.5289], ["Ta", 0.6242, 0.2733, 0.5757], ["O", 0.4873, 0.8246, 0.5287], ["O", 0.8739, 0.5925, 0.8871], ["O", 0.3152, 0.307, 0.6286], ["Al", 0.0079, 0.5186, 0.5079], ["O", 0.1033, 0.3458, 0.8778], ["O", 0.2214, 0.9958, 0.7101], ["O", 0.4642, 0.8641, 0.7153], ["Ta", 0.8843, 0.7932, 0.75], ["Al", 0.729, 0.194, 0.8536], ["O", 0.3232, 0.4343, 0.7179], ["Ta", 0.1889, 0.183, 0.6262], ["O", 0.1372, 0.5413, 0.6773]]}, "structure_after_r2scan": {"lattice_angstrom": [[10.88, 0.0, 0.0], [0.0, 10.88, 0.0], [0.0, 0.0, 32.419]], "sites_fractional": [["Si", 0.9666, 0.9711, 0.4289], ["Si", 0.2686, 0.2817, 0.4221], ["Si", 0.0269, 0.5226, 0.4132], ["Si", 0.2267, 0.7302, 0.411], ["Si", 0.5231, 0.0215, 0.416], ["Si", 0.7239, 0.2311, 0.4216], ["Si", 0.4753, 0.4916, 0.4237], ["Si", 0.7701, 0.7518, 0.4176], ["Si", 0.1305, 0.3742, 0.3758], ["Si", 0.3718, 0.1308, 0.3803], ["Si", 0.1164, 0.8851, 0.38], ["Si", 0.3771, 0.6234, 0.3758], ["Si", 0.6219, 0.3812, 0.3818], ["Si", 0.876, 0.1252, 0.3838], ["Si", 0.626, 0.869, 0.3785], ["Si", 0.8775, 0.6224, 0.3739], ["Si", 0.9987, 0.2466, 0.3374], ["Si", 0.2489, 0.0032, 0.3373], ["Si", 0.0009, 0.7545, 0.3349], ["Si", 0.2524, 0.4992, 0.3339], ["Si", 0.4995, 0.2541, 0.3371], ["Si", 0.7531, 0.9998, 0.3374], ["Si", 0.5009, 0.7507, 0.3352], ["Si", 0.7472, 0.4968, 0.3358], ["Si", 0.125, 0.125, 0.2936], ["Si", 0.375, 0.375, 0.2936], ["Si", 0.125, 0.625, 0.2936], ["Si", 0.375, 0.875, 0.2936], ["Si", 0.625, 0.125, 0.2936], ["Si", 0.875, 0.375, 0.2936], ["Si", 0.625, 0.625, 0.2936], ["Si", 0.875, 0.875, 0.2936], ["Si", 0.0, 0.0, 0.2517], ["Si", 0.25, 0.25, 0.2517], ["Si", 0.0, 0.5, 0.2517], ["Si", 0.25, 0.75, 0.2517], ["Si", 0.5, 0.0, 0.2517], ["Si", 0.75, 0.25, 0.2517], ["Si", 0.5, 0.5, 0.2517], ["Si", 0.75, 0.75, 0.2517], ["Si", 0.125, 0.375, 0.2097], ["Si", 0.375, 0.125, 0.2097], ["Si", 0.125, 0.875, 0.2097], ["Si", 0.375, 0.625, 0.2097], ["Si", 0.625, 0.375, 0.2097], ["Si", 0.875, 0.125, 0.2097], ["Si", 0.625, 0.875, 0.2097], ["Si", 0.875, 0.625, 0.2097], ["Si", 0.0, 0.25, 0.1678], ["Si", 0.25, 0.0, 0.1678], ["Si", 0.0, 0.75, 0.1678], ["Si", 0.25, 0.5, 0.1678], ["Si", 0.5, 0.25, 0.1678], ["Si", 0.75, 0.0, 0.1678], ["Si", 0.5, 0.75, 0.1678], ["Si", 0.75, 0.5, 0.1678], ["Si", 0.125, 0.125, 0.1258], ["Si", 0.375, 0.375, 0.1258], ["Si", 0.125, 0.625, 0.1258], ["Si", 0.375, 0.875, 0.1258], ["Si", 0.625, 0.125, 0.1258], ["Si", 0.875, 0.375, 0.1258], ["Si", 0.625, 0.625, 0.1258], ["Si", 0.875, 0.875, 0.1258], ["Si", 0.9995, 0.9997, 0.0829], ["Si", 0.2517, 0.2527, 0.0836], ["Si", 0.9998, 0.4961, 0.0847], ["Si", 0.2519, 0.7498, 0.0827], ["Si", 0.5027, 0.9963, 0.0836], ["Si", 0.7498, 0.2511, 0.0827], ["Si", 0.495, 0.4979, 0.082], ["Si", 0.7528, 0.7503, 0.0843], ["Si", 0.1243, 0.3769, 0.0412], ["Si", 0.3752, 0.1225, 0.043], ["Si", 0.1263, 0.8752, 0.0407], ["Si", 0.3706, 0.6229, 0.038], ["Si", 0.6153, 0.3661, 0.0393], ["Si", 0.8783, 0.129, 0.0402], ["Si", 0.6341, 0.8755, 0.041], ["Si", 0.876, 0.6206, 0.0434], ["Si", 0.0261, 0.2324, 0.9985], ["Si", 0.233, 0.0237, 0.0003], ["Si", 0.0133, 0.731, 0.0021], ["Si", 0.2144, 0.5219, 0.9967], ["Si", 0.5156, 0.211, 0.9968], ["Si", 0.7399, 0.021, 0.9982], ["Si", 0.5262, 0.7304, 0.002], ["Si", 0.7231, 0.5201, 0.005], ["O", 0.7799, 0.845, 0.5268], ["Ta", 0.2176, 0.6266, 0.8145], ["O", 0.8778, 0.8285, 0.8739], ["O", 0.8633, 0.8647, 0.4277], ["O", 0.2129, 0.2444, 0.7797], ["O", 0.1658, 0.638, 0.7603], ["Al", 0.9376, 0.2404, 0.5597], ["Al", 0.5356, 0.5446, 0.5212], ["O", 0.4011, 0.9911, 0.6402], ["Al", 0.0642, 0.0001, 0.7023], ["O", 0.7578, 0.0441, 0.8574], ["O", 0.0525, 0.4006, 0.7521], ["O", 0.8295, 0.5048, 0.5178], ["O", 0.2898, 0.0327, 0.5131], ["O", 0.9836, 0.2894, 0.9538], ["O", 0.0195, 0.1171, 0.738], ["O", 0.9783, 0.2295, 0.8112], ["O", 0.0887, 0.0303, 0.6475], ["O", 0.8543, 0.726, 0.8054], ["O", 0.0981, 0.8468, 0.9173], ["O", 0.3961, 0.5429, 0.553], ["O", 0.6275, 0.8327, 0.8307], ["O", 0.6436, 0.1472, 0.621], ["Al", 0.1983, 0.6249, 0.638], ["O", 0.1651, 0.5118, 0.5127], ["O", 0.9981, 0.8752, 0.5722], ["Al", 0.7396, 0.0973, 0.6646], ["O", 0.5159, 0.3714, 0.6045], ["Ta", 0.3864, 0.3517, 0.7709], ["Al", 0.2563, 0.6141, 0.5409], ["O", 0.9697, 0.6737, 0.5216], ["O", 0.6237, 0.122, 0.4328], ["O", 0.5932, 0.025, 0.7568], ["O", 0.7131, 0.2405, 0.8018], ["O", 0.1476, 0.6371, 0.5865], ["O", 0.8058, 0.9879, 0.9538], ["O", 0.2948, 0.315, 0.5475], ["Al", 0.3274, 0.1518, 0.5458], ["O", 0.5217, 0.3011, 0.7349], ["O", 0.6275, 0.1151, 0.9858], ["Ta", 0.9391, 0.9175, 0.9212], ["Al", 0.3633, 0.4169, 0.5918], ["O", 0.4838, 0.7915, 0.9593], ["Al", 0.7503, 0.3714, 0.5087], ["O", 0.5731, 0.2516, 0.8715], ["O", 0.1582, 0.2666, 0.6866], ["O", 0.5978, 0.3905, 0.5284], ["Al", 0.1785, 0.3493, 0.5096], ["O", 0.7668, 0.2825, 0.4664], ["Al", 0.1861, 0.7419, 0.8922], ["O", 0.6396, 0.4923, 0.8788], ["O", 0.6277, 0.9836, 0.6752], ["Al", 0.4324, 0.2225, 0.9003], ["O", 0.3836, 0.9539, 0.8105], ["Al", 0.9649, 0.9965, 0.6074], ["O", 0.1261, 0.6298, 0.427], ["Al", 0.0655, 0.5507, 0.728], ["O", 0.2914, 0.7843, 0.4527], ["Ta", 0.0781, 0.3709, 0.8159], ["O", 0.6484, 0.652, 0.5394], ["Al", 0.7978, 0.6712, 0.5113], ["O", 0.7797, 0.2793, 0.5559], ["O", 0.1315, 0.0331, 0.812], ["O", 0.774, 0.4639, 0.9594], ["Al", 0.9912, 0.2337, 0.9042], ["O", 0.3167, 0.1402, 0.8717], ["O", 0.7481, 0.1877, 0.7092], ["O", 0.9817, 0.4648, 0.4559], ["O", 0.4257, 0.1927, 0.7947], ["O", 0.9818, 0.9858, 0.4798], ["Al", 0.9092, 0.9465, 0.526], ["O", 0.2458, 0.4511, 0.9539], ["Ta", 0.3549, 0.8848, 0.4945], ["Al", 0.5979, 0.9037, 0.7209], ["O", 0.9869, 0.8726, 0.7181], ["O", 0.3808, 0.3765, 0.8846], ["O", 0.4525, 0.234, 0.9521], ["Ta", 0.6393, 0.1879, 0.7537], ["O", 0.746, 0.6824, 0.4606], ["O", 0.3682, 0.7037, 0.819], ["Al", 0.5579, 0.9958, 0.6256], ["O", 0.1269, 0.1243, 0.9864], ["O", 0.3199, 0.5213, 0.6337], ["Ta", 0.2894, 0.0978, 0.8177], ["O", 0.016, 0.5268, 0.8228], ["Al", 0.5198, 0.405, 0.8574], ["O", 0.3361, 0.7987, 0.8914], ["Al", 0.0765, 0.7497, 0.5532], ["O", 0.8763, 0.9525, 0.7901], ["Ta", 0.7876, 0.4586, 0.9034], ["O", 0.0153, 0.2568, 0.6079], ["O", 0.2457, 0.4473, 0.8102], ["O", 0.2276, 0.1098, 0.586], ["Ta", 0.3269, 0.894, 0.6802], ["O", 0.9274, 0.6308, 0.7291], ["O", 0.489, 0.1527, 0.5546], ["Al", 0.7807, 0.9022, 0.8343], ["O", 0.862, 0.0226, 0.6454], ["Al", 0.6273, 0.8135, 0.5479], ["O", 0.9929, 0.075, 0.9019], ["O", 0.6263, 0.6235, 0.9885], ["O", 0.4922, 0.9571, 0.8901], ["Al", 0.2555, 0.4123, 0.6732], ["O", 0.506, 0.5505, 0.4688], ["O", 0.3759, 0.3821, 0.4335], ["O", 0.7172, 0.803, 0.7309], ["Al", 0.4017, 0.8941, 0.9313], ["O", 0.2075, 0.2568, 0.4675], ["O", 0.2342, 0.7691, 0.6574], ["Ta", 0.4648, 0.8472, 0.8466], ["O", 0.1028, 0.7408, 0.842], ["O", 0.4873, 0.442, 0.8062], ["O", 0.8366, 0.2955, 0.8833], ["Al", 0.2366, 0.4365, 0.9017], ["Al", 0.9442, 0.6829, 0.8475], ["O", 0.1156, 0.6322, 0.9827], ["O", 0.2248, 0.7701, 0.5297], ["O", 0.6132, 0.8919, 0.5927], ["Al", 0.986, 0.0727, 0.7916], ["Al", 0.1049, 0.2543, 0.7365], ["O", 0.2127, 0.5825, 0.8799], ["O", 0.3024, 0.9826, 0.9585], ["O", 0.4638, 0.9625, 0.4579], ["O", 0.9236, 0.0789, 0.5601], ["O", 0.9308, 0.7962, 0.9665], ["O", 0.0218, 0.3379, 0.5278], ["Ta", 0.603, 0.2614, 0.5749], ["O", 0.4788, 0.8194, 0.526], ["O", 0.8915, 0.58, 0.8869], ["O", 0.2897, 0.3089, 0.6295], ["Al", 0.9925, 0.5081, 0.5068], ["O", 0.1093, 0.3355, 0.8772], ["O", 0.2251, 0.9896, 0.7128], ["O", 0.4527, 0.8376, 0.7129], ["Ta", 0.8743, 0.7816, 0.7498], ["Al", 0.72, 0.1936, 0.8546], ["O", 0.3182, 0.4219, 0.7233], ["Ta", 0.1569, 0.1908, 0.629], ["O", 0.1297, 0.5294, 0.6777]]}, "definitions": "The barrier for holes is the channel's valence edge less the insulator's, and that for electrons is the insulator's conduction edge less the channel's. By our own rule, the glass's valence edge passes over one filled level for every 20 anions, which in oxides usually puts it 0.2 to 0.7 eV under the highest, and with nitrogen can put it further. Its conduction edge passes over up to as many empty levels that are spread over fewer than ten atoms.", "run_times": ["r²SCAN and HSE06 on the channel's crystal in our DFT code (8 atoms): 26 s on 16 vCPUs (Intel Xeon).", "melt, quench and vibrations of the glass with PET-MAD, 6 runs (112 atoms): 2,034 to 2,178 s each on 4 vCPUs (AMD EPYC).", "r²SCAN relaxation of the glass in our DFT code, 6 runs (112 atoms): 104 to 454 s each on 16 vCPUs (AMD EPYC, Intel Xeon).", "levels of the glass in our DFT code, once with HSE06 and twice with dielectric-dependent PBE0, 6 runs (112 atoms): 170 to 621 s each on 16 vCPUs (AMD EPYC, Intel Xeon).", "melt and quench of the insulator on the channel with PET-MAD, 10 runs (227 atoms): 922 to 2,918 s each on 16 vCPUs (AMD EPYC).", "r²SCAN relaxation of the stack in our DFT code, 10 runs (227 atoms): 101 to 297 s each on 16 vCPUs (AMD EPYC, Intel Xeon)."]}